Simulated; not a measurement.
{"formula": "Sr2IrO4", "space_group": "I4/mmm", "property": "surface energy and work function", "of": {"face": "(1 0 1)", "terminations": ["half a plane of O, with IrO at 0.61 Å beneath it as cut", "half a plane of O, with Sr at 0.71 Å beneath it as cut"]}, "method": {"name": "r²SCAN on a slab", "program": "dft", "known_error": "In our r²SCAN tests on four faces of Fe and Ni, work functions were 0.25 to 1.0 eV too low, and Fe's mean surface energy matched measurement; other magnets' are untested."}, "notes": ["The slab was started in the crystal's magnetic order, and no other was tried at the face.", "The surface stress is rough: in our test on one face of a metal, it went from 0.8 to 1.9 N/m with the mesh and the thickness.", "The moments are sizes, for each element's outermost atoms, however deep those lie. Each is within a sphere whose radius is about 0.4 of its atom's shortest bond, so a change in that bond at the face changes the value by that alone.", "The cut leaves half of one plane on each side, and a face that ends in a whole plane can have very different values.", "The cut breaks 25.1 Sr–O (2.42 to 2.77 Å) and 5.8 Ir–O (1.96 to 2.06 Å) bonds per nm², for the two new faces together.", "The slab's two sides differ, so its energy and stress are their means, and any pair of numbers is in the order of the terminations.", "The slab is bare and stoichiometric. A learned potential (PET-OMat) chose its cut and starting positions, from which r²SCAN relaxed it, with its middle held. A reconstruction may have been missed, and no other thickness was tried.", "The values leave out spin–orbit coupling.", "The remaining notes are on the crystal's structure and ground state.", "A real form can lie above another if it is made at high pressure or temperature. DFT can also misrank two forms, as r²SCAN puts rutile above anatase, and hcp Co above bcc.", "Without a U, r²SCAN can turn an insulating oxide or halide with moments into a metal.", "The magnetic orders were compared without spin–orbit coupling, which is strong on Ir, and can change which is lowest.", "r²SCAN can give a metal moments that are too large, or that the real one lacks, and can choose the wrong order."], "caution": "Some of these results are doubtful; see the notes after them.", "structure": {"cell": {"a": 3.911, "c": 12.667}, "sites": [["Sr", "4e", 0, 0, 0.3538], ["Ir", "2a", 0, 0, 0], ["O", "4c", 0, 0.5, 0], ["O", "4e", 0, 0, 0.1626]], "relaxed_in": "r²SCAN", "starting_structure": "a calculated one from the Materials Project", "slab": {"atoms": 42, "thickness_A": 11.2, "surface_cell": {"a": 6.91, "b": 7.82, "gamma": 73.6}}}, "values": {"mean_surface_energy_J_per_m2": 1.18, "work_function_eV": [5.56, 2.61], "mean_tensile_surface_stress_averaged_over_directions_N_per_m": 0.2, "outer_atoms_move_out_from_slab_middle_A": [{"O": -0.12}, {"O": -0.53}], "moment_within_spheres_of_topmost_atoms_μB": [{"Ir": {"least": 0.03, "greatest": 0.78}}, {"Ir": 0.42}], "their_moment_within_spheres_in_the_crystal_μB": [{"Ir": 0.42}, {"Ir": 0.42}]}, "ground_state": {"method": "r²SCAN", "program": "dft", "energy_above_hull_meV_per_atom": 26, "magnetic_order": "ferromagnetic", "kind_of_order_is_decided_in_this_method": false}, "notes_on_the_results": {"notes": ["Relaxing moves O atoms by up to 2.0 Å, so the values are of a face that has rearranged, and may no longer end as it was cut.", "Relaxed in the learned potential, the crystal itself gains a little by distorting, which may have lowered this surface energy by up to 0.10 J/m².", "Another cut of this face gives 1.22 J/m², as the mean of its two sides.", "Another cut of this face gives 1.19 J/m², as the mean of its two sides.", "Another cut of this face gives 1.2 J/m².", "The remaining notes are on the crystal's structure and ground state.", "Another structure of this formula, a measured one (COD 1521812) in space group I4_1/acd, lies 19 meV per atom below the crystal.", "The magnetic order is undecided, since the lowest states are too close to rank with confidence.", "Spin–orbit coupling takes the ground state's density of states at the Fermi level from 0.30 to 0.36 per eV per atom.", "Spin–orbit coupling takes the ground state's largest spin moment from 0.42 to 0.14 μB."]}, "run_times": {"this_property": ["The learned potential PET-OMat, screening and relaxations of candidate slabs, 3 runs (at most 96 atoms): from 71 s (1 face) to 3.8 min (13 faces) on 16 vCPUs (Intel Xeon), summing to 6.2 min.", "r²SCAN relaxation in a fixed cell, 6 runs (spin-polarised, cell with vacuum): from 64 s (14 atoms, 100 k-points, 4 steps) to 36 min (42 atoms, 30 k-points, 17 steps) on 16 vCPUs, summing to 1.8 h.", "r²SCAN single point, 10 runs (spin-polarised): from 21 s (14 atoms, 196 k-points, cell with vacuum) to 7.0 min (42 atoms, 56 k-points, cell with vacuum) on 16 vCPUs, summing to 29 min.", "r²SCAN single point (42 atoms, 56 k-points, spin-polarised, cell with vacuum): 17 min on 32 vCPUs (Intel Xeon).", "Together these used 47 vCPU-hours.", "These runs were for 6 cuts of its faces together."]}}